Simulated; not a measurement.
{"formula": "Ca4La2Sb3O2", "space_group": "I4/mmm", "property": "optical response and colour of a metal", "method": {"name": "r²SCAN+rVV10", "program": "dft", "known_error": "In our tests on 21 metals, its reflectance near 633 nm missed the measured one by 4 percentage points in the median, but by 19 to 28 in copper, TiN and AuAl₂, and in an earlier test by 38 in VN."}, "notes": ["The spectrum is that of independent particles, without local fields or spin–orbit coupling. The free electrons' damping isn't calculated, but taken as 0.1 eV. The transitions between bands are smeared by 0.1 eV, and their lifetimes, which would smooth peaks and dips, are left out.", "A reflectance is a flat surface's at normal incidence, and the colour is that of its mirror reflection in daylight. They and ε are means over polarisations. The film is free-standing and has that mean ε, and the sunlight is AM1.5G. The sphere is far smaller than the wavelength, and a value for a range is a mean over photon energy. The dip is the lowest clear local minimum from 390 to 750 nm, and its place is only rough.", "r²SCAN+rVV10 misplaces the f levels of La, so the transitions from or to them are unreliable.", "The lowest plasmon is taken as the first energy at which ε₁ rises through zero with an ε₂ under 2, or under 5 if that zero is sharp. The strongest peak of energy loss can lie far higher. Over 8 eV ε₁ often grazes zero, so the plasmon can be many eV wide, and another zero could have counted. Its energy hasn't been tested against measurement."], "values": {"unscreened_plasma_energy_of_free_electrons_eV": 2.2, "least_unscreened_plasma_energy_over_polarisations_eV": 0.09, "polarisation_of_plasmon_and_onset": "across c", "lowest_plasmon_eV": 9.09, "interband_onset_eV": 0.45, "reflectance_percent": {"450 nm": 33, "550 nm": 34, "633 nm": 28, "650 nm": 28}, "permittivity_at_633_nm": {"ε1": 10, "ε2": 2.5}, "dip_in_reflectance": {"wavelength_nm": 400, "reflectance_percent": 26}, "interband_ε2": {"0.5 eV": 3.2, "0.75 eV": 0.96, "1 eV": 0.79, "1.25 eV": 0.38, "1.5 eV": 0.83, "2 eV": 2.6, "3 eV": 5.6, "5 eV": 9.2}, "colour_CIELAB": {"L*": 64, "a*": -6, "b*": 0, "C*": 6}, "sunlight_absorbed_by_an_opaque_piece_percent": 71, "daylight_through_a_10_nm_film_percent": 50, "width_of_hyperbolic_range_eV": 0.5, "absorption_of_a_small_sphere_in_water_um2_per_um3": {"400 to 700 nm": 9.2, "700 to 1350 nm": 2.5}, "mean_interband_ε2_from_800_to_2500_nm": 1.0}, "structure": {"cell": {"a": 4.71, "c": 25.605}, "sites": [["Ca", "8g", 0, 0.5, 0.0817], ["La", "4e", 0, 0, 0.3081], ["Sb", "2a", 0, 0, 0], ["Sb", "4e", 0, 0, 0.1754], ["O", "4e", 0, 0, 0.4001]], "relaxed_in": "r²SCAN+rVV10", "starting_structure": "a calculated one from the Alexandria database"}, "ground_state": {"method": "r²SCAN+rVV10", "program": "dft", "energy_above_hull_meV_per_atom": 18, "magnetic_order": "none"}, "notes_on_the_results": {"notes": ["The free electrons' plasma energy is 2.20 eV (2.7 across c and 0.1 along c). The plasmon is given for light polarised across c, where the crystal conducts best. That polarisation's ε₁ first rises through zero at 0.93 eV, but with an ε₂ of 2.0 that is too damped to count as a plasmon. With such a loss a zero counts only if its width is under a fifth of its energy, and this one's width is 0.22 eV, which depends on the assumed damping. The lowest zero that is sharp, or has little loss, is the plasmon at 9.09 eV. By axis, the lowest plasmons are: none under 8 eV (a zero at 0.93 eV is too damped) across c and 6.26 eV along c.", "Up to 8 eV, the mean ε₂ of the transitions between bands has local peaks of 3.3 at 0.5 eV, 9.1 at 2.6 eV, 10 at 4.0 eV and 9.4 at 5.0 eV. For light polarised across c, the ε₂ of the transitions between bands first reaches 1 at 0.45 eV. A clear window, in which it stays under 1 just above the plasmon, is looked for only where the plasmon lies under 5 eV.", "At 633 nm, depending on the polarisation, it reflects 26% across c and 32% along c, a contrast of 7 points by the unrounded values.", "Between 0.5 and 5 eV, a small sphere of it in water absorbs with its most prominent peak at 0.79 eV, where its cross-section for each volume is 20 μm² per μm³ and ε is −3.1 + 2.8i for the polarisation that absorbs most. By 5 eV that cross-section has risen further, to 46. The sphere's plasmon needs ε₁ near −3.5 and a small ε₂.", "From 0.3 eV, the lowest energy that is looked at, to 0.80 eV the crystal is hyperbolic: ε₁ is negative for one polarisation and positive for another, and in both larger in size than ε₂. The loss matters least at 0.41 eV, where ε is −31 + 11i across c and 14 + 3.1i along c. Its upper end is set by the negative ε₁, and just beyond it ε is −2.6 + 2.6i across c."]}, "run_times": {"this_property": ["r²SCAN+rVV10 single point with independent-particle optics (11 atoms, 243 k-points, 184 bands, k·p interpolation between the k-points): 1.8 min on 4 vCPUs (AMD EPYC)."]}}